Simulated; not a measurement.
{"formula": "TiMnFe2", "space_group": "P4/mmm", "property": "electric field gradients and quadrupole couplings", "method": {"name": "r²SCAN", "program": "dft", "known_error": "In our tests on 74 crystals, none a known magnet or with a U, 83 quadrupole couplings lay typically 10% from the measured ones, but small ones can be far off, and in four salts with nearly degenerate d orbitals Fe's Mössbauer splittings were mostly 1.6 to 3 times too large."}, "notes": ["The gradients are for atoms at rest. Vzz is the tensor's principal value of largest size. A coupling is the size of eQVzz/h, for the isotope's tabulated quadrupole moment Q (Stone, IAEA, INDC(NDS)-0833, 2021).", "The gradients are those of the magnetic state, whose order, uneven filling of the orbitals or slight distortion can give a site a gradient or an asymmetry that the structure's symmetry forbids. Where it makes a site's atoms differ, the largest is given. An NQR line leaves out the hyperfine field of that order, which would split it.", "The remaining notes are on the crystal's structure and ground state.", "r²SCAN puts the magnetic metals Cr, Fe and Co too low in energy beside many of their compounds, so one that has been made can seem unstable, most of all where that element is among its competing phases.", "r²SCAN can give a metal moments that are too large, or that the real one lacks, and can choose the wrong order."], "caution": "Some of these results are doubtful; see the notes after them.", "structure": {"cell": {"a": 3.98, "c": 3.33}, "sites": [["Ti", "1a", 0, 0, 0], ["Mn", "1c", 0.5, 0.5, 0], ["Fe", "2e", 0, 0.5, 0.5]], "relaxed_in": "r²SCAN", "starting_structure": "a calculated one from the Alexandria database"}, "values": {"sites": {"Ti": {"Vzz_1e21_V_per_m2": 0.49, "asymmetry": 0.0, "isotope": "49Ti", "quadrupole_coupling_size_MHz": 2.95, "highest_NQR_line_MHz": 0.632}, "Mn": {"Vzz_1e21_V_per_m2": -0.97, "asymmetry": 0.0, "Vzz_axis": "along c", "isotope": "55Mn", "quadrupole_coupling_size_MHz": 7.77, "highest_NQR_line_MHz": 2.33}, "Fe": {"Vzz_1e21_V_per_m2": 2.51, "asymmetry": 0.14}}}, "ground_state": {"method": "r²SCAN", "program": "dft", "energy_above_hull_meV_per_atom": 124, "magnetic_order": "ferrimagnetic"}, "notes_on_the_results": {"notes": ["By Löwdin's projections, Mn's d orbitals hold 5.76 electrons, and dxy + dx²−y² − (dxz + dyz)/2 − dz² is +0.01, with z along the axis of Vzz. These counts move charge from anions to cations, so they compare only between sites with like neighbours, and to about 0.03 electron. A positive imbalance makes Vzz more positive, but uneven p orbitals, which aren't counted, often outweigh it.", "At Ti and Fe, a coarser mesh of k-points may change the gradient by up to a quarter, or by 0.04 × 10²¹ V/m² where it is small."]}, "run_times": {"this_property": ["r²SCAN single point with electric field gradients, 2 runs (4 atoms, spin-polarised): 53 s (7,200 k-points) and 73 s (18,400 k-points) on 16 vCPUs (Intel Xeon).", "r²SCAN single point (4 atoms, 3,920 k-points, spin-polarised): 47 s on 4 vCPUs (AMD EPYC).", "Together these used 37 vCPU-minutes."]}}